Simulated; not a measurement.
{"formula": "YSnGe2", "space_group": "P4/mmm", "property": "relaxed structure and formation energy", "method": {"name": "r²SCAN", "program": "dft", "known_error": "On alloys and other crystals with few anions or none in our tests, it missed measured formation enthalpies by 0.05 eV per atom and volumes by 1.5% on average. Its competing phases and elements may have used any of our builds. Put on one zero, their energies agreed within 0.13 meV per atom in nine of ten, but about one magnetic run in fifty ended in another state."}, "notes": ["A learned potential took the relaxation's first steps, and DFT finished it. No distortion of lower symmetry was looked for, except any that an order of spins or orbitals brings, so the crystal may be unstable against one.", "The values with spin–orbit coupling rest on a further run, with no atom moved. All the others leave it out.", "The hull is built from a list of measured and predicted phases of these elements, in the same method. Most of those were relaxed by a learned potential and then loosely by DFT, which in a few left the potential's cell as it was.", "In our tests the cohesive energies of 22 transition metals missed by 0.4 eV per atom on average, and a compound carries its elements' errors in proportion.", "The states at the Fermi level are averaged over about 0.1 eV.", "The formation energy is relative to hcp Y (ferromagnetic in r²SCAN, unlike the real metal; the moments lower that metal by about 40 meV per Y atom), grey Sn and diamond Ge.", "Our list of phases has no other structure of this formula, so none was compared.", "r²SCAN puts grey tin, the reference for Sn, about 0.1 eV per atom too far below white tin, the metal (against the real difference in Mehl et al., arXiv:2010.07168). So a metal's formation energy can be about 0.1 eV too high for each Sn atom, as our fit to measured intermetallics also finds, with a wide scatter. That changes its energy above the hull only where elemental Sn is a competing phase."], "structure": {"cell": {"a": 4.616, "c": 4.103}, "sites": [["Y", "1a", 0, 0, 0], ["Sn", "1c", 0.5, 0.5, 0], ["Ge", "2e", 0, 0.5, 0.5]], "relaxed_in": "r²SCAN", "before_relaxation": {"source": "a calculated one from the Alexandria database", "space_group": "P4/mmm", "cell": {"a": 4.636, "c": 4.143}, "sites": [["Y", "1a", 0, 0, 0], ["Sn", "1c", 0.5, 0.5, 0], ["Ge", "2e", 0, 0.5, 0.5]]}}, "values": {"formation_energy_eV_per_atom": -0.35, "energy_above_hull_meV_per_atom": 166, "cohesive_energy_eV_per_atom": 4.13, "band_gap_eV": 0.0, "states_at_fermi_level_per_eV_per_atom": 0.48, "unenhanced_sommerfeld_coefficient_mJ_per_K2_per_mol_of_atoms": 1.13, "density_g_per_cm3": 6.7, "volume_Å3_per_atom": 21.86, "magnetic_order": "none", "formation_energy_with_spin_orbit_eV_per_atom": -0.35, "band_gap_with_spin_orbit_eV": 0.0, "states_at_fermi_level_with_spin_orbit_per_eV_per_atom": 0.47, "dimensions_of_bonding": 3, "is_polar": false, "nearest_neighbours_Å": {"Sn–Ge": 3.09, "Y–Ge": 3.09}, "neighbours": {"Y": "8 Ge at 3.09 Å and 4 Sn at 3.26 Å [cuboctahedron]", "Sn": "8 Ge at 3.09 Å and 4 Y at 3.26 Å", "Ge": "4 Y at 3.09 Å and 4 Sn at 3.09 Å"}, "shortest_distances_of_other_pairs_Å": {"Ge–Ge": 3.26}, "lowest_mixture_of_other_formulas": [{"formula": "Y3Ge5", "space_group": "Fdd2", "share_of_atoms": 0.667, "formation_energy_eV_per_atom": -0.774, "structure_is_from": "the Materials Project"}, {"formula": "Sn", "share_of_atoms": 0.25}, {"formula": "Ge", "share_of_atoms": 0.083}], "energy_above_that_mixture_meV_per_atom": 166}, "notes_on_the_results": {"notes": ["No moments survive from a start with parallel spins."]}, "run_times": {"relaxation_and_ground_state": ["The learned potential PET-MAD, first guess at the structure, which DFT may not use (4 atoms): 10 s on 4 vCPUs (AMD EPYC).", "r²SCAN single point, 3 runs (4 atoms): from 7 s (360 k-points, light settings) to 10 s (360 k-points, spin-polarised, light settings) on 4 vCPUs (Intel Xeon), summing to 26 s.", "r²SCAN relaxation (4 atoms, 432 k-points, 4 steps): 11 s on 4 vCPUs (Intel Xeon).", "r²SCAN relaxation (4 atoms, 2,420 k-points, 4 steps): 6 s on 16 vCPUs (AMD EPYC).", "r²SCAN single point with band energies (4 atoms, 490 k-points, bands at 229 k-points): 13 s on 4 vCPUs (Intel Xeon).", "r²SCAN single point with density of states (4 atoms, 2,000 k-points): 17 s on 4 vCPUs (Intel Xeon).", "r²SCAN+SOC single point with density of states (4 atoms, 2,000 k-points): 12 s on 16 vCPUs (AMD EPYC).", "Together these used 9.9 vCPU-minutes."]}}